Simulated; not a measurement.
{"formula": "Cs2PbCd2S4", "space_group": "C2/m", "property": "orbital make-up of the electronic states", "method": {"name": "r²SCAN+rVV10, with Löwdin's projections of the states", "program": "our DFT code", "known_error": "In our tests on 61 crystals, our DFT code and VASP agreed within 0.05 eV on a centre and 1 point on a share nine times in ten, but another choice of orbitals often changes a share by 10 to 60% of itself, and typically moves a centre by 0.1 eV, or by 0.3 for an early metal's d and 0.7 for a metal's p."}, "notes": ["Our DFT code projects the states on free atoms' orbitals, made orthogonal by Löwdin's method, and our own script averages over energy, so counts and shares are approximate.", "A shell's centre is the mean energy of the middle 80% of its filled states, over all its element's atoms, and its marks are the means around their 10% and 90% points. Its count includes its share of the bonds, so a formally empty shell has one too.", "In our tests against measurement (in arXiv:1505.05245 and arXiv:2007.11150), r²SCAN put the d states of Zn and Cd 1.6 to 3.2 eV too high.", "Energies are from the valence-band top, and states are counted down to −17 eV. A shell may have gaps between its marks, so its centre is a mean and needn't be a level. Weight in a distant band can pull a mark far out, and the centre too.", "The shares of the highest filled and the lowest empty state are means over any states that are degenerate with them. Those within 0.3 eV can differ, since a flatter band nearby can outweigh that state.", "The empty d shell of Cs isn't projected on, so the other atoms' shares take in part of that weight.", "These states are calculated without spin–orbit coupling, which would split Cs 5p and Pb 6p.", "The remaining notes are on the crystal's structure and ground state.", "The gap in r²SCAN+rVV10 is typically 20 to 30% too narrow, by our tests.", "With spin–orbit coupling a gap in r²SCAN+rVV10 is usually too narrow, so it needn't be nearer the real one than the gap without."], "caution": "Some of these results are doubtful; see the notes after them.", "structure": {"cell": {"a": 16.189, "b": 4.277, "c": 8.107, "beta": 108.68}, "sites": [["Cs", "4i", 0.1276, 0, 0.5387], ["Pb", "2a", 0, 0, 0], ["Cd", "4i", 0.3315, 0, 0.0221], ["S", "4i", 0.2053, 0, 0.1678], ["S", "4i", 0.479, 0, 0.2389]], "relaxed_in": "r²SCAN+rVV10", "starting_structure": "a calculated one from the Alexandria database"}, "values": {"filled_shells": {"Cs 5p": {"electrons_per_atom": 6.0, "centre_eV": -8.33, "lower_mark_eV": -8.7, "upper_mark_eV": -7.9}, "Pb 6s": {"electrons_per_atom": 2.0, "centre_eV": -6.8, "lower_mark_eV": -9.5, "upper_mark_eV": -1.0}, "Pb 6p": {"electrons_per_atom": 1.6, "centre_eV": null, "lower_mark_eV": null, "upper_mark_eV": -1.6}, "Cd 4d": {"electrons_per_atom": 10.0, "centre_eV": -8.25, "lower_mark_eV": -8.6, "upper_mark_eV": -7.8}, "S 3p": {"electrons_per_atom": 5.1, "centre_eV": -1.98, "lower_mark_eV": -4.7, "upper_mark_eV": -0.7}}, "shares_within_0.3_eV_of_the_valence_band_top_percent": {"S 3p": 82, "Pb 6s": 13, "the rest": 5}, "shares_within_0.3_eV_of_the_conduction_band_bottom_percent": {"Pb 6p": 28, "S 3p": 15, "Pb 6s": 1, "the rest": 57}, "shares_of_the_highest_filled_state_percent": {"S 3p": 82, "Pb 6s": 14, "Cd 4d": 1, "the rest": 3}, "shares_of_the_lowest_empty_state_percent": {"Pb 6p": 18, "S 3p": 14, "Pb 6s": 1, "the rest": 67}}, "ground_state": {"method": "r²SCAN+rVV10", "program": "our DFT code", "energy_above_hull_meV_per_atom": 8, "magnetic_order": "none"}, "notes_on_the_results": {"notes": ["Part of Pb 6p lies far down, among the s bands, which pull its lower mark down to −11.9 eV, and can pull its centre too, which comes out at −3.82 eV, so neither is given as a value.", "The highest energy at which Cs 5p holds most of the states is −7.97 eV, with no empty range between that and the next filled states.", "The rest of the states lies in shells that aren't named, such as most elements' outer s, or in no orbital, as between the atoms. At the conduction-band bottom it is so large that the named shells are a poor description. Most metals' empty p shells aren't projected on, so their neighbours' counts and shares take in part of that weight."]}, "run_times": {"this_property": ["Our DFT code, r²SCAN+rVV10 single point with density of states (9 atoms, 144 k-points, 1,568-point k-mesh for the density of states): 96 s on 16 vCPUs (Intel Xeon)."]}}